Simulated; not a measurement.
{"material": "Pmmn Cu₃Al(100) on P6₃/mmc Ti₃SiC₂(0001)", "family": "joints between two conductors", "design": {"substrate": "Ti3SiC2", "film": "Cu3Al", "fit": 1}, "method": "One abrupt interface between two stoichiometric slabs in vacuum, at 0 K, with the film strained to the substrate. Each crystal was relaxed beforehand in r²SCAN+rVV10 in VASP. The learned potential PET-MAD ranked its faces and endings, and with D3 chose the arrangement, and but for a ferromagnet set the film's thinning and inner displacements and each slab's far face, which DFT holds as they are. r²SCAN+rVV10 in our DFT code (PAW, 480 eV, dipole correction) relaxed up to 6 Å on each side of the interface, and the same atoms of each slab alone, for up to three pairs of endings. The values are those of the pair with the highest work of separation less what its two cuts cost in the potential.", "check_against_measurements": {"summary": "The works were compared with published values for 30 pairs. The 6 pairs of solid elements, whose values rest on estimated surface energies, were 0.27 J/m² off (root mean square), but the 24 of a metal on a carbide, nitride or boride, mostly measured as liquid drops and then raised by 28% (the median by which the solid metals' calculated surface energies exceed their liquids' measured surface tensions), were 1.3 J/m² too high on average, and their differences hardly beat predicting none (1.15 against 1.26 J/m²). The work functions of 41 faces, nearly all of elements, were 0.31 eV off, and 0.11 eV too low on average. Works between other compounds, and the distance, are unchecked. About a fifth of the library was added after this comparison: most of its magnets, ordered alloys and semimetals, every crystal of over 24 atoms, and those with Pr, Nd or a noble gas.", "properties": {"work of separation": {"bar": "missed, with an error in a change of 1.18 J/m², against a bar of 0.45 and 1.44 for predicting no change", "least_change_taken_as_resolved": "1.45 J/m²"}, "contact potential": {"bar": "missed, with an error in a change of 0.41 eV, against a bar of 0.30 and 0.82 for predicting no change", "least_change_taken_as_resolved": "0.45 eV"}}}, "known_limit": "Where a line on other endings gives only their values, their warnings weren't printed. Such an ending may have a field, charge in its bands, next to no gap or rearranged atoms, as about half of those in a test of junctions did.", "warnings": ["Nothing tests whether the two crystals would react, or whether this interface could be grown. Other faces, endings or oxygen contents can give very different values."], "substrate": {"formula": "Ti3SiC2", "space_group": "P6_3/mmc", "lattice_lengths_A": [3.066, 3.066, 17.651], "face": "(0001)", "cells_in_the_ending": 1, "outer_planes_before_relaxing": "Ti, C at 1.1 Å, Ti at 2.4 Å", "bare_work_function_eV": 4.83}, "film": {"formula": "Cu3Al", "space_group": "Pmmn", "lattice_lengths_A": [4.175, 5.096, 4.498], "face": "(100)", "cells_in_the_ending": 1, "outer_planes_before_relaxing": "Cu₃Al, Cu₃Al at 2.1 Å", "bare_work_function_eV": 4.9}, "fit": "2 cells of Cu₃Al(100) on 6 of Ti₃SiC₂(0001), with [010] along [1-100], in 48.9 Å² and 120 atoms; the film is strained by +4.2% and +2.2% in the plane and −1.6% along its normal", "values": {"work_of_separation_J_per_m2": 4.05, "shortest_distance_across_A": 2.53, "contact_potential_eV": 0.07}, "standard_errors": {}, "definitions": {"work_of_separation_J_per_m2": "The energy to part the interface into two relaxed slabs, with the film still strained.", "shortest_distance_across_A": "The shortest distance between an atom of the substrate and one of the film.", "contact_potential_eV": "The film's work function less the substrate's, on the bare faces that join."}, "search": ["the learned potential PET-MAD, with D3's dispersion, relaxed 32 placings of 2 pairs of endings, and has a work of separation of 4.54 J/m² for this one", "Ti₃SiC₂ ends, before relaxing and in one cell of its face, in Ti, C at 1.1 Å, Ti at 2.4 Å", "Cu₃Al ends, before relaxing and in one cell of its face, in Cu₃Al, Cu₃Al at 2.1 Å"], "other_endings": ["in the same DFT with Ti₃SiC₂ ending in Si, Ti at 2.0 Å, which ranks 0.76 J/m² behind: contact potential −0.03 eV and work of separation 3.07 J/m²"], "bonding": "shortest distance across 2.53 Å (Cu–Ti, the film's atom first); contacts within 1.17 times their covalent radii and 0.7 Å of both atoms' shortest: Cu–Ti 28.7 per nm² at 2.53–3.15 Å, Al–Ti 12.3 per nm² at 2.74–3.01 Å", "structure": {"cell_A": [[0.0, 5.311, 0.0], [-9.198, 0.0, 0.0], [0.0, 0.0, 43.2]], "symbols": "Si Ti C Ti C Ti Si Ti C Ti C Ti Si Ti C Ti C Ti Si Ti C Ti C Ti Si Ti C Ti C Ti Si Ti C Ti C Ti Si Ti C Ti C Ti Si Ti C Ti C Ti Si Ti C Ti C Ti Si Ti C Ti C Ti Si Ti C Ti C Ti Si Ti C Ti C Ti Cu Cu Cu Al Cu Cu Cu Al Cu Cu Cu Al Cu Cu Cu Al Cu Cu Cu Al Cu Cu Cu Al Cu Cu Cu Al Cu Cu Cu Al Cu Cu Cu Al Cu Cu Cu Al Cu Cu Cu Al Cu Cu Cu Al", "substrate_atoms": 72, "positions_from_the_learned_potential_A": [[-6.13, 0.01, 7.46], [-6.13, 1.77, 9.6], [-4.6, 0.88, 10.72], [-6.13, 0.0, 11.99], [-6.13, 1.77, 13.28], [-4.6, 0.89, 14.39], [-6.13, -0.0, 16.41], [-4.6, 0.89, 18.43], [-6.13, 1.77, 19.53], [-6.14, 5.31, 20.82], [-4.6, 0.87, 22.08], [-6.09, 1.77, 23.18], [-7.66, 2.66, 7.46], [-7.66, 4.43, 9.6], [-6.13, 3.54, 10.72], [-7.67, 2.66, 11.99], [-7.67, 4.43, 13.28], [-6.13, 3.54, 14.39], [-7.67, 2.66, 16.41], [-6.13, 3.54, 18.43], [-7.67, 4.42, 19.53], [-7.66, 2.66, 20.82], [-6.14, 3.54, 22.12], [-7.71, 4.44, 23.18], [-3.06, 0.01, 7.46], [-3.07, 1.77, 9.6], [-1.53, 0.88, 10.72], [-3.07, 0.0, 11.99], [-3.07, 1.77, 13.28], [-1.53, 0.89, 14.39], [-3.07, -0.0, 16.41], [-1.53, 0.89, 18.43], [-3.07, 1.77, 19.53], [-3.06, 5.31, 20.82], [-1.54, 0.89, 22.12], [-3.11, 1.77, 23.18], [-4.59, 2.66, 7.46], [-4.6, 4.43, 9.6], [-3.07, 3.54, 10.72], [-4.6, 2.66, 11.99], [-4.6, 4.43, 13.28], [-3.07, 3.54, 14.39], [-4.6, 2.66, 16.41], [-3.07, 3.54, 18.43], [-4.6, 4.42, 19.53], [-4.6, 2.66, 20.82], [-3.06, 3.54, 22.12], [-4.6, 4.41, 23.16], [-9.19, 0.01, 7.46], [-9.2, 1.77, 9.6], [-7.67, 0.88, 10.72], [-9.2, 0.0, 11.99], [0.0, 1.77, 13.28], [-7.67, 0.89, 14.39], [0.0, 0.0, 16.41], [-7.67, 0.89, 18.43], [-9.2, 1.77, 19.53], [-0.0, 0.0, 20.82], [-7.65, 0.89, 22.12], [-9.2, 1.78, 23.16], [-1.53, 2.66, 7.46], [-1.53, 4.43, 9.6], [-9.2, 3.54, 10.72], [-1.53, 2.66, 11.99], [-1.53, 4.43, 13.28], [0.0, 3.54, 14.39], [-1.53, 2.66, 16.41], [0.0, 3.54, 18.43], [-1.53, 4.42, 19.53], [-1.54, 2.66, 20.82], [-0.0, 3.54, 22.08], [-1.49, 4.44, 23.18], [-3.04, 0.46, 35.66], [-0.74, 4.43, 35.67], [-0.73, 1.79, 35.67], [-3.04, 3.11, 35.74], [-9.18, 3.11, 33.63], [-2.28, 4.43, 33.64], [-2.27, 1.79, 33.64], [-9.18, 0.46, 33.65], [-3.04, 0.46, 31.61], [-0.75, 4.44, 31.61], [-0.75, 1.78, 31.61], [-3.03, 3.11, 31.61], [-9.18, 3.12, 29.58], [-2.3, 4.44, 29.57], [-2.25, 1.79, 29.57], [-9.19, 0.43, 29.57], [-3.03, 0.5, 27.55], [-0.81, 4.42, 27.53], [-0.67, 1.78, 27.54], [-3.05, 3.07, 27.53], [-0.01, 3.17, 25.44], [-2.52, 4.46, 25.51], [-2.09, 1.81, 25.49], [-0.01, 0.32, 25.48], [-7.64, 0.46, 35.66], [-5.34, 4.43, 35.67], [-5.33, 1.79, 35.67], [-7.64, 3.11, 35.74], [-4.58, 3.11, 33.63], [-6.88, 4.43, 33.64], [-6.87, 1.79, 33.64], [-4.58, 0.46, 33.65], [-7.64, 0.46, 31.61], [-5.35, 4.44, 31.61], [-5.35, 1.78, 31.61], [-7.63, 3.11, 31.61], [-4.58, 3.1, 29.58], [-6.85, 4.44, 29.57], [-6.89, 1.79, 29.57], [-4.59, 0.48, 29.58], [-7.64, 0.42, 27.54], [-5.27, 4.44, 27.55], [-5.41, 1.8, 27.53], [-7.65, 3.17, 27.53], [-4.62, 3.02, 25.41], [-6.69, 4.45, 25.49], [-7.12, 1.79, 25.5], [-4.61, 0.57, 25.5]], "relaxed_positions_A": [[-6.13, 0.01, 7.46], [-6.13, 1.77, 9.6], [-4.6, 0.88, 10.72], [-6.13, 0.0, 11.99], [-6.13, 1.77, 13.28], [-4.6, 0.89, 14.39], [-6.13, 0.0, 16.41], [-4.6, 0.89, 18.43], [-6.13, 1.77, 19.53], [-6.14, 5.31, 20.81], [-4.6, 0.88, 22.08], [-6.09, 1.77, 23.19], [-7.66, 2.66, 7.46], [-7.66, 4.43, 9.6], [-6.13, 3.54, 10.72], [-7.67, 2.66, 11.99], [-7.67, 4.43, 13.28], [-6.13, 3.54, 14.39], [-7.67, 2.66, 16.41], [-6.13, 3.54, 18.43], [-7.67, 4.43, 19.53], [-7.66, 2.66, 20.81], [-6.14, 3.54, 22.12], [-7.71, 4.44, 23.18], [-3.06, 0.01, 7.46], [-3.07, 1.77, 9.6], [-1.53, 0.88, 10.72], [-3.07, 0.0, 11.99], [-3.07, 1.77, 13.28], [-1.53, 0.89, 14.39], [-3.07, 0.0, 16.41], [-1.53, 0.89, 18.43], [-3.07, 1.77, 19.53], [-3.06, 5.31, 20.81], [-1.54, 0.89, 22.11], [-3.11, 1.77, 23.19], [-4.59, 2.66, 7.46], [-4.6, 4.43, 9.6], [-3.07, 3.54, 10.72], [-4.6, 2.66, 11.99], [-4.6, 4.43, 13.28], [-3.07, 3.54, 14.39], [-4.6, 2.66, 16.41], [-3.07, 3.54, 18.43], [-4.6, 4.42, 19.53], [-4.6, 2.65, 20.8], [-3.05, 3.54, 22.12], [-4.6, 4.41, 23.16], [-9.19, 0.01, 7.46], [-9.2, 1.77, 9.6], [-7.67, 0.88, 10.72], [-9.2, 0.0, 11.99], [0.0, 1.77, 13.28], [-7.67, 0.89, 14.39], [0.0, 0.0, 16.41], [-7.67, 0.89, 18.43], [-9.2, 1.77, 19.53], [-0.0, 0.0, 20.79], [-7.66, 0.89, 22.11], [-9.2, 1.78, 23.15], [-1.53, 2.66, 7.46], [-1.53, 4.43, 9.6], [-9.2, 3.54, 10.72], [-1.53, 2.66, 11.99], [-1.53, 4.43, 13.28], [0.0, 3.54, 14.39], [-1.53, 2.66, 16.41], [0.0, 3.54, 18.43], [-1.53, 4.43, 19.53], [-1.54, 2.65, 20.81], [-0.0, 3.54, 22.09], [-1.49, 4.43, 23.18], [-3.03, 0.45, 35.66], [-0.73, 4.43, 35.67], [-0.73, 1.79, 35.67], [-3.03, 3.11, 35.74], [-9.17, 3.11, 33.63], [-2.27, 4.43, 33.64], [-2.27, 1.79, 33.64], [-9.18, 0.45, 33.66], [-3.04, 0.45, 31.61], [-0.74, 4.44, 31.61], [-0.74, 1.78, 31.61], [-3.03, 3.11, 31.61], [-9.19, 3.12, 29.58], [-2.3, 4.44, 29.57], [-2.25, 1.79, 29.57], [-9.18, 0.43, 29.57], [-3.03, 0.5, 27.54], [-0.82, 4.42, 27.52], [-0.66, 1.77, 27.54], [-3.06, 3.06, 27.54], [-0.01, 3.17, 25.44], [-2.52, 4.45, 25.5], [-2.09, 1.82, 25.5], [-0.01, 0.32, 25.48], [-7.63, 0.45, 35.66], [-5.33, 4.43, 35.67], [-5.33, 1.79, 35.67], [-7.63, 3.11, 35.74], [-4.57, 3.11, 33.63], [-6.87, 4.43, 33.64], [-6.87, 1.79, 33.64], [-4.58, 0.45, 33.66], [-7.64, 0.45, 31.61], [-5.34, 4.44, 31.61], [-5.34, 1.78, 31.61], [-7.63, 3.11, 31.61], [-4.6, 3.09, 29.58], [-6.85, 4.44, 29.57], [-6.9, 1.78, 29.57], [-4.58, 0.47, 29.57], [-7.63, 0.42, 27.54], [-5.26, 4.44, 27.54], [-5.42, 1.79, 27.52], [-7.65, 3.17, 27.54], [-4.61, 3.01, 25.41], [-6.69, 4.44, 25.5], [-7.12, 1.79, 25.5], [-4.61, 0.56, 25.5]], "largest_force_eV_per_A": 0.075}, "run_times": ["structure search with the learned potential PET-MAD and D3 (120 atoms): 147 s on 16 vCPUs (AMD EPYC).", "r²SCAN+rVV10 relaxation of a slab in our DFT code, 5 runs (48 to 120 atoms): 41 to 259 s each on 16 vCPUs (AMD EPYC).", "r²SCAN+rVV10 single point of a slab in our DFT code, 5 runs (48 to 120 atoms): 57 to 351 s each on 16 vCPUs (AMD EPYC)."]}